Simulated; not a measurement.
{"formula": "SrPbCdO4", "space_group": "P2/m", "property": "refractive index and optical absorption", "method": {"name": "r²SCAN by independent particles, moved to HSE06's gap, without excitons, local fields, phonons or spin–orbit coupling", "program": "dft", "known_error": "In our tests on 54 crystals with direct gaps over 1.2 eV, it missed the refractive index measured below the gap by 3% on average, while Abbe numbers were about a quarter too high, and absorption near the edge was often only half the measured."}, "notes": ["If p, d or f levels of Pb form a band edge, spin–orbit coupling mixes them, which can brighten a weak or forbidden transition, though not one that parity forbids, and can shrink the spread between polarisations.", "The onsets share the error of HSE06's gap. In our tests on 31 oxides and halides of Zn, Cd, Ga, In, Ge, Sn or Sb, HSE06's gap was nearly always narrower than the measured one, by 0.55 eV on average.", "The remaining notes are on the crystal's structure and ground state.", "The gap of an oxide of Zn, Cd, In or tetravalent Sn in r²SCAN is often half the real one."], "values": {"refractive_index_at_long_wavelengths": 2.15, "electronic_permittivity": 4.63, "refractive_index_at_589_nm": 2.29, "refractive_index_at_589_nm_by_polarisation": {"at 11° from a": 2.27, "along b": 2.27, "at 10° from c": 2.32}, "birefringence_at_long_wavelengths": 0.022, "birefringence_at_589_nm": 0.051, "abbe_number": null, "onset_of_direct_absorption_at_1_per_μm_eV": 2.5, "onset_above_band_gap_eV": 0.43, "onset_of_direct_absorption_at_10_per_μm_eV": 3.11, "direct_absorption_at_589_nm_per_μm": 0, "efficiency_of_an_ideal_solar_cell_0.5_μm_thick_by_direct_absorption_percent": 10.2}, "structure": {"cell": {"a": 5.896, "b": 3.402, "c": 10.119, "beta": 91.16}, "sites": [["Sr", "2m", 0.0698, 0, 0.6869], ["Pb", "1b", 0, 0.5, 0], ["Pb", "1h", 0.5, 0.5, 0.5], ["Cd", "2m", 0.4352, 0, 0.1716], ["O", "2m", 0.234, 0, 0.9485], ["O", "2m", 0.2622, 0, 0.4631], ["O", "2n", 0.1589, 0.5, 0.189], ["O", "2n", 0.3823, 0.5, 0.7027]], "relaxed_in": "r²SCAN", "starting_structure": "a calculated one, made by putting other elements into a structure from the Materials Project or the Crystallography Open Database and relaxing it with the learned potential PET-OMat"}, "ground_state": {"method": "r²SCAN", "program": "dft", "energy_above_hull_meV_per_atom": 23, "magnetic_order": "none"}, "notes_on_the_results": {"notes": ["Every transition is moved up by 0.75 eV, which makes the least direct gap 2.29 eV, as in HSE06. The band gap in HSE06 is 2.08 eV, and without phonons nothing is absorbed between the two.", "The transition across r²SCAN's least direct gap, at Γ, is forbidden or nearly so: its Kane energy 2|p|²/m is under 0.01 eV. The first transition at that point whose mean Kane energy is 1 eV or more lies 0.19 eV higher.", "Some polarisation reaches 1 per μm at 2.48 eV, and at 2.60 eV all of them do, a spread of 0.12 eV. The first polarisation lies at 31° from c and the last at 29° from a, 87° apart.", "Up to 9 eV, the mean ε₂, smoothed by 0.1 eV, has peaks of 2.5 at 4.6 eV and 4.6 at 7.1 eV.", "The mean index rises by 0.2120 from 656 to 486 nm, for an Abbe number of 6.1, which doesn't count, since the crystal absorbs at or near those wavelengths.", "Sunlight (AM1.5G) offers 13.0 mA/cm² above the band gap of 2.08 eV, of which a film 500 nm thick on a mirror, with no reflection at its front, absorbs 6.3 by direct transitions. With only the radiative loss of a perfect absorber with that gap, a film's efficiency would be 10.2%."]}, "run_times": {"this_property": ["HSE06 single point with band energies (14 atoms, 72 k-points, bands at 6 k-points): 23 s on 16 vCPUs (Intel Xeon).", "r²SCAN single point with independent-particle optics (14 atoms, 80 k-points, 122 bands, k·p interpolation between the k-points): 49 s on 4 vCPUs (AMD EPYC).", "r²SCAN single point with independent-particle optics (14 atoms, 80 k-points, 1 k-point for the optics, 31 empty bands): 18 s on 4 vCPUs (AMD EPYC).", "Together these used 11 vCPU-minutes."]}}